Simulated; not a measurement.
{"formula": "V2.25Mo0.75Si", "space_group": "Pm-3n", "property": "random alloy", "of": {"alloy": "(V1-xMox)3Si", "x": 0.25}, "method": {"name": "r²SCAN on a special quasirandom cell of 64 atoms, at 0 K and without the entropy of mixing", "program": "The DFT code, and icet 4.0 for the arrangement", "known_error": "We have no test on such alloys, and in our tests on eight alloys of two metals, the mixing energy missed the measured or fitted one by 17 meV per atom on average, and by 48 in Cu–Au."}, "notes": ["The formation energy is relative to bcc V, bcc Mo and diamond Si."], "values": {"mixing_energy_meV_per_atom": -46.4, "interaction_parameter_eV_per_shared_site": -0.33, "formation_energy_eV_per_atom": -0.511, "net_spin_moment_μB_per_atom": 0.0, "density_g_per_cm3": 6.74, "volume_Å3_per_atom": 13.22, "volume_above_vegards_law_percent": 0.0}, "structure": {"cell": {"a": 4.729}, "sites": [[{"V": 0.75, "Mo": 0.25}, "6c", 0.25, 0, 0.5], ["Si", "2a", 0, 0, 0]], "relaxed_in": "r²SCAN", "starting_structure": "one between the relaxed V3Si and Mo3Si, both begun in the structure of V3Si, which is a measured one from the Crystallography Open Database"}, "ground_state": {"method": "r²SCAN", "program": "dft", "energy_above_hull_meV_per_atom": 8}, "notes_on_the_results": {"notes": ["Among measured and predicted phases the hull is of V2MoSi (Ama2) and V3Si (Pm-3n), and lies 54 meV per atom below the end members in this structure, from which the mixing energy is taken.", "The mixing energy takes the end members on their usual meshes, and would be −46.0 meV per atom with them on the cell's own k-points. In our tests on small cells of metals, the k-points left errors of up to 4 meV per atom in the mixing energy.", "The cell's spins were started in the ferromagnetic order that was found for V3Si. No other start was tried, so a lower state may exist, and a real alloy's spins may be disordered. The mixing energy is taken from each end member's own lowest state, which for Mo3Si has no moments.", "The cell ended with next to no moment.", "The structure is the supercell's average, in V3Si's symmetry, and the atoms lie up to 0.07 Å from its sites. A learned potential took the relaxation's first steps, and DFT finished it."]}, "run_times": {"this_property": ["r²SCAN single point, 11 runs (8 atoms): from 5 s (500 k-points, light settings) to 45 s (500 k-points, spin-polarised, light settings) on 4 vCPUs, summing to 2.8 min.", "r²SCAN single point, 3 runs (16 atoms, spin-polarised, light settings): from 6 s (6×6×6 k-mesh) to 16 s (250 k-points) on 16 vCPUs (AMD EPYC), summing to 32 s.", "r²SCAN relaxation (8 atoms, 500 k-points, spin-polarised, 4 steps): 4 s on 16 vCPUs (AMD EPYC).", "r²SCAN single point with band energies, 2 runs (8 atoms, 864 k-points, bands at 85 k-points, spin-polarised): 16 to 19 s each on 4 vCPUs (AMD EPYC).", "The learned potential PET-MAD, first guess at the structure, which DFT may not use (8 atoms): 13 s on 4 vCPUs (AMD EPYC).", "r²SCAN single point, 7 runs (8 atoms): from 5 s (5×5×5 k-mesh, spin-polarised) to 78 s (1,200 k-points, spin-polarised) on 4 vCPUs (AMD EPYC), summing to 2.5 min.", "r²SCAN single point (64 atoms, 150 k-points): 3.1 min on 16 vCPUs (AMD EPYC).", "r²SCAN relaxation (8 atoms, 500 k-points, 5 steps): 10 s on 4 vCPUs (AMD EPYC).", "r²SCAN relaxation, 2 runs (64 atoms, 4×4×4 k-mesh, spin-polarised, 4 steps): 6.3 to 7.4 min each on 16 vCPUs (AMD EPYC).", "r²SCAN single point with band energies (8 atoms, 500 k-points, bands at 85 k-points): 8 s on 4 vCPUs (AMD EPYC).", "The learned potential PET-OMat, relaxations of the shaken end members, with the choice of their supercell (64 atoms): 22 s on 4 vCPUs (AMD EPYC).", "icet and the learned potential PET-OMat, search for a special quasirandom structure, and its relaxation to start DFT from (64 atoms): 27 s on 4 vCPUs (AMD EPYC).", "Together these used 5.1 vCPU-hours.", "Its runs, timed or not, include those on its pure end members."]}}